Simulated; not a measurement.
{"formula": "KMgPO4", "space_group": "P2_1/c", "property": "spin–orbit splittings at the band edges", "method": {"name": "r²SCAN with spin–orbit coupling", "program": "dft", "known_error": "In our tests on 11 semiconductors with no atom heavier than tellurium, r²SCAN's split-off energies were typically 5% under the measured ones (in Carrier and Wei, arXiv:cond-mat/0403409), while its gaps are usually too narrow, and its spin splittings have had only one test against measurement (Sakano et al., arXiv:1205.3005)."}, "notes": ["The bands, and so the gap, were made self-consistent with spin–orbit coupling, with no atom moved.", "The crystal has an inversion, which with time reversal keeps every level twofold, so no band's spins are split.", "Coordinates of k are in the reciprocal axes of the conventional cell.", "The remaining notes are on the crystal's structure and ground state.", "The gap in r²SCAN is typically 20 to 30% too narrow, by our tests."], "structure": {"cell": {"a": 8.529, "b": 5.085, "c": 19.059, "beta": 91.8}, "sites": [["K", "4e", 0.0052, 0.2127, 0.0932], ["K", "4e", 0.4776, 0.7224, 0.3396], ["Mg", "4e", 0.1574, 0.225, 0.7672], ["Mg", "4e", 0.3177, 0.7248, 0.5288], ["P", "4e", 0.2041, 0.7039, 0.1873], ["P", "4e", 0.2968, 0.2463, 0.4353], ["O", "4e", 0.0484, 0.5925, 0.2173], ["O", "4e", 0.1971, 0.6618, 0.1074], ["O", "4e", 0.22, 0.174, 0.8647], ["O", "4e", 0.2187, 0.0999, 0.9948], ["O", "4e", 0.2251, 0.5025, 0.7032], ["O", "4e", 0.2786, 0.5517, 0.9472], ["O", "4e", 0.3294, 0.5348, 0.225], ["O", "4e", 0.4721, 0.1822, 0.9346]], "relaxed_in": "r²SCAN", "starting_structure": "a calculated one from the Materials Project"}, "values": {"r²SCAN_gap_without_the_coupling_eV": 5.38, "r²SCAN_gap_with_the_coupling_eV": 5.38, "valence_top_at": "zone-boundary point k = (0, 0.5, 0)", "conduction_bottom_at": "Γ", "valence_spin_splitting_meV": 0, "valence_spin_splitting_coefficient_α_eV_Å": 0, "conduction_spin_splitting_meV": 0, "conduction_spin_splitting_coefficient_α_eV_Å": 0}, "ground_state": {"method": "r²SCAN", "program": "dft", "energy_above_hull_meV_per_atom": 0, "magnetic_order": "none"}, "notes_on_the_results": {"notes": ["Without the coupling, neither edge is a threefold level that lies clear of the other bands, so no split-off energy is given."]}, "run_times": {"this_property": ["r²SCAN+SOC single point with band energies (56 atoms, 12 k-points, with a search for the band edges over many further k-points): 50 s on 16 vCPUs (AMD EPYC)."]}}